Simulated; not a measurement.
{"formula": "CaH2P2O7", "space_group": "C2/c", "property": "refractive index and optical absorption", "method": {"name": "r²SCAN by independent particles, moved to HSE06's gap, without excitons, local fields, phonons or spin–orbit coupling", "program": "dft", "known_error": "In our tests on 54 crystals with direct gaps over 1.2 eV, it missed the refractive index measured below the gap by 3% on average, while Abbe numbers were about a quarter too high, and absorption near the edge was often only half the measured."}, "notes": ["The onsets share the error of HSE06's gap. In our tests on 19 crystals other than halides to which it gave over 6 eV, HSE06 missed the measured gap, mostly an edge of absorption, by 0.65 eV on average, and was usually too narrow.", "The remaining notes are on the crystal's structure and ground state.", "The gap in r²SCAN is typically 20 to 30% too narrow, by our tests."], "values": {"refractive_index_at_long_wavelengths": 1.55, "electronic_permittivity": 2.4, "refractive_index_at_589_nm": 1.56, "refractive_index_at_589_nm_by_polarisation": {"at 50° from c": 1.53, "at 39° from a": 1.54, "along b": 1.6}, "birefringence_at_long_wavelengths": 0.068, "birefringence_at_589_nm": 0.07, "abbe_number": 83, "onset_of_direct_absorption_at_1_per_μm_eV": 8.17, "onset_above_band_gap_eV": 0.47, "onset_of_direct_absorption_at_10_per_μm_eV": 9.38, "direct_absorption_at_589_nm_per_μm": 0, "efficiency_of_an_ideal_solar_cell_0.5_μm_thick_by_direct_absorption_percent": 0.0}, "measured": ["Measured on CaH2P2O7 (phase not stated): refractive index 1.578 (at 589 nm, in the basal plane).", "Measured on CaH2P2O7 (phase not stated): refractive index 1.518 (at 589 nm, along c)."], "structure": {"cell": {"a": 7.355, "b": 8.094, "c": 9.81, "beta": 100.97}, "sites": [["Ca", "4a", 0, 0, 0], ["H", "8f", 0.2138, 0.293, 0.1509], ["P", "8f", 0.1643, 0.3849, 0.6907], ["O", "4e", 0, 0.5252, 0.25], ["O", "8f", 0.0918, 0.24, 0.6049], ["O", "8f", 0.1949, 0.1728, 0.174], ["O", "8f", 0.2433, 0.0206, 0.8755]], "relaxed_in": "r²SCAN", "starting_structure": "a calculated one from the Materials Project"}, "ground_state": {"method": "r²SCAN", "program": "dft", "energy_above_hull_meV_per_atom": 0, "magnetic_order": "none"}, "notes_on_the_results": {"notes": ["Every transition is moved up by 1.17 eV, which makes the least direct gap 7.72 eV, as in HSE06. The band gap in HSE06 is 7.70 eV, and without phonons nothing is absorbed between the two.", "The transition across r²SCAN's least direct gap, at Γ, is weak: its Kane energy 2|p|²/m is 0.23 eV, as a mean over polarisations. The first transition at that point whose mean Kane energy is 1 eV or more lies 1.13 eV higher.", "Direct absorption that is under 1 per μm, but can still matter in a thick piece, begins at the least direct gap of 7.72 eV.", "Some polarisation reaches 1 per μm at 8.07 eV, and at 8.31 eV all of them do, a spread of 0.24 eV. The first polarisation lies at 6° from a and the last at 16° from c, 57° apart.", "Up to 15 eV, the mean ε₂, smoothed, has peaks of 2.5 at 10.1 eV, 3.1 at 11.6 eV and 2.4 at 14.3 eV."]}, "run_times": {"this_property": ["HSE06 single point with band energies (24 atoms, 18 k-points, bands at 4 k-points): 14 s on 16 vCPUs (AMD EPYC).", "r²SCAN single point with independent-particle optics, 2 runs (24 atoms, 75 k-points): 27 s (1 k-point for the optics, 60 empty bands) and 8.1 min (84 empty bands) on 4 vCPUs (AMD EPYC).", "Together these used 38 vCPU-minutes."]}}